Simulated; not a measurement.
{"formula": "Gd3Ga5O12", "space_group": "Ia-3d", "property": "sound speeds, the Debye temperature, and rough estimates of the thermal conductivity", "method": {"name": "Christoffel's equation for sound, starting from the crystal as relaxed in AM05", "program": "VASP 6.6.1", "run_in": "AM05", "by_quantity": ["Debye temperature, longitudinal speed of sound, transverse speed of sound: AM05, from the elastic constants"], "in_general": "The elastic constants, from strained cells in the ground state's own method, give the speeds and the Debye temperature. Cahill's model gives the conductivity of a glass, and Slack's formula a rough one for the crystal, with no scattering calculated and the anharmonicity guessed from Poisson's ratio. In our test on 51 measured crystals, with r²SCAN's elastic constants, Slack's was typically off by a factor of 2.6, either way. The ground state's own program gives the stresses. Our own scripts fit the elastic constants to them, and apply the published formulas."}, "structure": {"cell": {"a": 12.372}, "sites": [["Gd", "24c", 0.125, 0, 0.25], ["Ga", "16a", 0, 0, 0], ["Ga", "24d", 0.375, 0, 0.25], ["O", "96h", 0.0279, 0.0547, 0.6496]], "relaxed_in": "AM05", "starting_structure": "a measured one from the Crystallography Open Database"}, "values": {"longitudinal_sound_speed_of_a_polycrystal_in_km/s": 6.16, "shear_sound_speed_of_a_polycrystal_in_km/s": 3.37, "Debye_mean_of_the_sound_speeds_in_km/s": 3.75, "highest_sound_speed_in_any_direction_in_km/s": 6.21, "lowest_sound_speed_in_any_direction_in_km/s": 3.27, "acoustic_impedance_of_a_polycrystal_in_MRayl": 43.7, "Debye_temperature_from_the_elastic_constants_in_K": 490, "least_lattice_thermal_conductivity_at_300_K_by_Cahill's_model_in_W/(m_K)": 1.16, "lattice_thermal_conductivity_at_300_K_by_Slack's_formula_in_W/(m_K)": 2.7}, "notes_on_the_results": {"notes": ["Sound, from the elastic constants by VASP's AM05: in a polycrystal 6.16 km/s lengthwise and 3.37 in shear, from a bulk modulus of 162 GPa, a shear modulus of 80.5 GPa and a density of 7.10 g/cm³. Its acoustic impedance is 43.7 MRayl.", "The three waves' speeds in km/s are 6.09, 3.43 and 3.43 along a. Over all directions they range from 3.27 to 6.21.", "Debye temperature: 490 K, from a mean speed of 3.75 km/s, which is over the single crystal's directions and weights the slowest waves most.", "Cahill's model gives 1.16 W/(m K) at 300 K for the conductivity that its lattice would have as a glass, which is roughly the least that it could have.", "Slack's formula gives 2.7 W/(m K) at 300 K, for 80 atoms in the primitive cell and a Grüneisen parameter of 1.70, which is only guessed from Poisson's ratio, 0.29. No scattering of phonons was calculated."]}, "run_times": {"this_calculation": ["The learned potential PET-OMat, finite-difference Hessian to precondition DFT's relaxation, 5 runs (80 atoms): 19 to 31 s each on 4 vCPUs (Intel Xeon), summing to 2.4 min.", "VASP, AM05 relaxation in a fixed cell for the elastic constants, 5 runs (80 atoms, 3×3×3 k-mesh, spin-polarised): from 45 min (2 steps) to 2.2 h (3 steps) on 32 vCPUs, summing to 8.2 h.", "Together these used 263 vCPU-hours."]}}